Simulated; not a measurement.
{"formula": "CsK2Mn(PO4)2", "space_group": "C2/m", "property": "relaxed structure and formation energy", "method": {"name": "r²SCAN+U (U = 1.7 eV on Mn)", "program": "dft", "known_error": "On oxides and halides with a U in our tests, it missed measured formation enthalpies by 0.03 eV per atom and volumes by 1% on average. Its competing phases and elements may have used any of our builds. Put on one zero, their energies agreed within 0.13 meV per atom in nine of ten, but about one magnetic run in fifty ended in another state."}, "notes": ["The hull is built from a list of measured and predicted phases of these elements, in the same method. Most of those were relaxed by a learned potential and then loosely by DFT, which in a few left the potential's cell as it was.", "The energies of the metals with a U, and of O₂, F₂ and Cl₂, each have a shift that is fitted to measured formation enthalpies.", "A label such as O1 counts that element's sites, in the structure's order.", "Our list of phases has no other structure of this formula, so none was compared.", "Its gap is called direct or indirect in the zone of the magnetic cell, which is twice as large as the crystal's primitive cell and folds its bands.", "In our tests on oxides, the gap in r²SCAN with a U missed measured ones by 0.5 eV on average, and was about as often too wide as too narrow.", "r²SCAN+U can choose the wrong magnetic order, or give one to a crystal that really has none."], "caution": "Some of these results are doubtful; see the notes after them.", "structure": {"cell": {"a": 9.59, "b": 5.258, "c": 7.948, "beta": 91.5}, "sites": [["Cs", "2a", 0, 0, 0], ["K", "4i", 0.3124, 0, 0.752], ["Mn", "2c", 0, 0, 0.5], ["P", "4i", 0.3532, 0, 0.2995], ["O", "4i", 0.2212, 0, 0.4012], ["O", "4i", 0.3233, 0, 0.1106], ["O", "8j", 0.0552, 0.2589, 0.6617]], "relaxed_in": "r²SCAN+U (U = 1.7 eV on Mn)", "before_relaxation": {"source": "a calculated one from the Open Quantum Materials Database", "space_group": "C2/m", "cell": {"a": 9.623, "b": 5.31, "c": 7.722, "beta": 92.47}, "sites": [["Cs", "2a", 0, 0, 0], ["K", "4i", 0.3223, 0, 0.7402], ["Mn", "2c", 0, 0, 0.5], ["P", "4i", 0.3454, 0, 0.2852], ["O", "4i", 0.2056, 0, 0.3739], ["O", "4i", 0.3288, 0, 0.088], ["O", "8j", 0.0676, 0.259, 0.6629]]}}, "values": {"formation_energy_eV_per_atom": -2.461, "energy_above_hull_meV_per_atom": 0, "band_gap_eV": 2.0, "gap_is_direct": false, "least_direct_gap_eV": 2.03, "density_g_per_cm3": 3.78, "volume_Å3_per_atom": 14.31, "magnetic_order": "antiferromagnetic", "kind_of_order_is_decided_in_this_method": true, "net_moment_μB_per_formula_unit": 0.0, "dimensions_of_bonding": 3, "is_polar": false, "nearest_neighbours_Å": {"P–O": 1.52, "Mn–O": 1.94, "K–O": 2.76, "Cs–O": 3.07}, "neighbours": {"Cs": "10 O (4 at 3.07, 2 at 3.20 and 4 at 3.26 Å) [2 more O at 3.78 Å]", "K": "10 O at 2.76 to 3.14 Å and 2 P at 3.09 Å [1 more P at 3.24 Å]", "Mn": "6 O (4 at 1.94 and 2 at 2.28 Å) [MnO₆ octahedron, uneven bonds]", "P": "4 O (2 at 1.52 and 2 at 1.57 Å) and 2 K at 3.09 Å", "O1": "1 P at 1.52 Å, 1 Mn at 2.28 Å (P–O–Mn 168°) and 3 K (1 at 2.90 and 2 at 2.91 Å)", "O2": "1 P at 1.52 Å, 3 K (1 at 2.85 and 2 at 3.14 Å) and 3 Cs (1 at 3.20 and 2 at 3.26 Å)", "O3": "1 P at 1.57 Å, 1 Mn at 1.94 Å (P–O–Mn 147°), 2 K at 2.76 and 2.89 Å and 1 Cs at 3.07 Å"}, "shortest_distances_of_other_pairs_Å": {"K–Mn": 3.56, "Cs–K": 3.63, "Cs–Mn": 3.97}, "lowest_mixture_of_other_formulas": [{"formula": "Cs2MnP2O7", "space_group": "Pnma", "share_of_atoms": 0.39, "formation_energy_eV_per_atom": -2.534, "structure_is_by_analogy": true}, {"formula": "K4P2O7", "space_group": "C2", "share_of_atoms": 0.253, "formation_energy_eV_per_atom": -2.527, "structure_is_by_analogy": true}, {"formula": "K5P3O10", "space_group": "C2/c", "share_of_atoms": 0.21, "formation_energy_eV_per_atom": -2.537, "structure_is_by_analogy": true}, {"formula": "KMn6O12", "space_group": "C2/m", "share_of_atoms": 0.123, "formation_energy_eV_per_atom": -1.947, "structure_is_from": "the Materials Project"}, {"formula": "Cs5P3O10", "space_group": "C2/c", "share_of_atoms": 0.023, "formation_energy_eV_per_atom": -2.512, "structure_is_by_analogy": true}], "energy_above_that_mixture_meV_per_atom": -1}, "notes_on_the_results": {"notes": ["DFT reaches this structure both by itself and after a learned potential has taken the relaxation's first steps. No distortion of lower symmetry was looked for, except any that an order of spins or orbitals brings, so the crystal may be unstable against one.", "Through its 6 O, Mn shares corners with 6 P. Through its 4 O, P shares corners with 3 Mn. That count leaves out Cs and K.", "The formation energy is relative to bcc Cs, bcc K, Mn's fitted energy, black P (measured enthalpies usually start from red P or else from white P, which lies higher) and O₂'s fitted energy.", "Occupations of the d shells' natural orbitals, out of 1 for each spin, with U = 1.7 eV on Mn: Mn, majority 1.00 × 2, 0.99, 0.98, 0.44 and minority 0.22, 0.11, 0.09, 0.06 × 2.", "The electrons with a U may settle in several states, and this is the lowest that a search found in this cell."]}, "run_times": {"relaxation_and_ground_state": ["The learned potential PET-OMat, first guess at the structure, which DFT may not use (14 atoms): 17 s on 4 vCPUs (AMD EPYC).", "r²SCAN+U single point, 9 runs (spin-polarised): from 16 s (14 atoms, 48 k-points) to 34 s (14 atoms, 72 k-points, light settings) on 4 vCPUs (Intel Xeon), summing to 3.7 min.", "r²SCAN+U single point, 8 runs (spin-polarised): from 5 s (28 atoms, 24 k-points, light settings) to 68 s (28 atoms, 96 k-points) on 16 vCPUs, summing to 3.1 min.", "r²SCAN+U search for the lowest filling of the orbitals, 3 runs (spin-polarised, light settings): from 17 s (14 atoms, 18 k-points) to 35 s (28 atoms, 12 k-points) on 4 vCPUs (Intel Xeon), summing to 71 s.", "r²SCAN+U relaxation, 2 runs (14 atoms, spin-polarised, 7 steps): 17 s (36 k-points) and 18 s (48 k-points) on 16 vCPUs (Intel Xeon).", "r²SCAN+U single point with band energies, 2 runs (28 atoms, 96 k-points, spin-polarised): 34 s (bands at 75 k-points) and 2.4 min (bands at 113 k-points) on 16 vCPUs.", "Together these used 2.1 vCPU-hours."]}}